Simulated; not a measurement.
{"formula": "Na3FeS3", "space_group": "P2_1/c", "property": "refractive index and optical absorption", "method": {"name": "r²SCAN by independent particles, moved to HSE06's gap, without excitons, local fields, phonons or spin–orbit coupling", "program": "dft", "known_error": "We have no test on magnets, and in our tests on 54 other crystals with direct gaps over 1.2 eV, it missed the refractive index measured below the gap by 3% on average."}, "notes": ["In a magnet one shift for all transitions is crude, and those within an ion's own shell, which colour many such crystals, are missing.", "HSE06 can open a false gap in a magnetic chalcogenide, pnictide or intermetallic compound of V, Cr, Fe, Co or Ni that is really a metal, or make a real gap far too wide: in one of our tests three times the measured one.", "The onsets share the error of HSE06's gap. In our tests on 44 magnetic insulators of 3d metals, HSE06 missed the measured gap, mostly an edge of absorption, by 0.7 eV on average, and was usually too wide.", "Coordinates of k are in the reciprocal axes of the conventional cell.", "The remaining notes are on the crystal's structure and ground state.", "r²SCAN can choose the wrong magnetic order, or give one to a crystal that really has none."], "caution": "The crystal's structure or ground state is in some doubt; see the notes after the results.", "structure": {"cell": {"a": 7.116, "b": 6.855, "c": 14.441, "beta": 119.91}, "sites": [["Na", "4e", 0.0563, 0.018, 0.2829], ["Na", "4e", 0.2732, 0.5127, 0.614], ["Na", "4e", 0.3061, 0.0129, 0.596], ["Fe", "4e", 0.3445, 0.6315, 0.4227], ["S", "4e", 0.0544, 0.7486, 0.4263], ["S", "4e", 0.3455, 0.7296, 0.2748], ["S", "4e", 0.3438, 0.2015, 0.9271]], "relaxed_in": "r²SCAN", "starting_structure": "a calculated one from the Materials Project"}, "values": {"refractive_index_at_long_wavelengths": 2.08, "electronic_permittivity": 4.34, "refractive_index_at_589_nm": 2.24, "refractive_index_at_589_nm_by_polarisation": {"along b": 2.19, "at 6° from a": 2.26, "nearly perpendicular to the ab plane": 2.28}, "birefringence_at_long_wavelengths": 0.061, "birefringence_at_589_nm": 0.081, "abbe_number": 6.9, "onset_of_direct_absorption_at_1_per_μm_eV": 2.86, "onset_above_band_gap_eV": 0.04, "onset_of_direct_absorption_at_10_per_μm_eV": 3.0, "direct_absorption_at_589_nm_per_μm": 0, "efficiency_of_an_ideal_solar_cell_0.5_μm_thick_by_direct_absorption_percent": 6.2}, "ground_state": {"method": "r²SCAN", "program": "dft", "energy_above_hull_meV_per_atom": 0, "magnetic_order": "antiferromagnetic"}, "notes_on_the_results": {"notes": ["Every transition is moved up by 1.22 eV, which makes the least direct gap 2.85 eV, as in HSE06. The band gap in HSE06 is 2.81 eV, and without phonons nothing is absorbed between the two.", "The transition across r²SCAN's least direct gap, at a point near k = (0, 0.2, 0.5), is weak: its Kane energy 2|p|²/m is 0.04 eV, as a mean over polarisations. That is summed over the 2 transitions within about 0.03 eV of the lowest. The first transition at that point whose mean Kane energy is 1 eV or more lies 2.95 eV higher.", "The polarisations' onsets lie close together: their spread, from where one reaches 1 per μm to where all do, is 0.06 eV.", "Up to 10 eV, the mean ε₂, smoothed by 0.1 eV, has 5 peaks, of which the lowest in energy and the most prominent are 5.1 at 3.5 eV, 2.8 at 4.7 eV, 3.0 at 6.5 eV and 4.8 at 8.0 eV.", "Sunlight (AM1.5G) offers 3.0 mA/cm² above the band gap of 2.81 eV, of which a film 500 nm thick on a mirror, with no reflection at its front, absorbs 2.7. With only the radiative loss of a perfect absorber with that gap, a film's efficiency would be 6.2%.", "The remaining notes are on the crystal's structure and ground state.", "Without a U, the gap in r²SCAN of a compound with moments on an open d shell can be several times too narrow."]}, "run_times": {"this_property": ["HSE06 single point with band energies (28 atoms, 18 k-points, bands at 8 k-points, spin-polarised): 2.6 min on 32 vCPUs (AMD EPYC).", "r²SCAN single point with independent-particle optics, 2 runs (28 atoms, 64 k-points, spin-polarised): 2.5 min (1 k-point for the optics, 66 empty bands) and 45 min (135 empty bands, k·p interpolation between the k-points) on 16 vCPUs (AMD EPYC).", "Together these used 14 vCPU-hours."]}}